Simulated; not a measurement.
{"formula": "FrTaN2", "space_group": "Fd-3m", "property": "relaxed structure and formation energy", "method": {"name": "r²SCAN", "program": "dft", "known_error": "On compounds other than oxides and halides in our tests, it missed measured formation enthalpies by 0.06 eV per atom and volumes by 1.6% on average."}, "notes": ["A learned potential took the relaxation's first steps, and DFT finished it. No distortion of lower symmetry was looked for, except any that an order of spins or orbitals brings, so the crystal may be unstable against one.", "The values with spin–orbit coupling rest on a further run, with no atom moved. All the others leave it out.", "The hull is built from a list of measured and predicted phases of these elements, in the same method. Most of those were relaxed by a learned potential and then loosely by DFT, which in a few left the potential's cell as it was.", "The formation energy is relative to bcc Fr (a calculated form, as the solid has never been made), bcc Ta and N₂ molecules.", "Nearly all the compounds of Fr from which the hull is built are copies of like elements' compounds, so a missing competing phase is likelier than usual.", "Francium has no stable isotope, so this crystal is radioactive.", "The gap in r²SCAN is typically 20 to 30% too narrow, by our tests."], "values": {"formation_energy_eV_per_atom": -1.084, "energy_above_hull_meV_per_atom": 0, "band_gap_eV": 2.49, "gap_is_direct": false, "least_direct_gap_eV": 2.51, "density_g_per_cm3": 8.1, "volume_Å3_per_atom": 22.13, "magnetic_order": "none", "formation_energy_with_spin_orbit_eV_per_atom": -1.082, "band_gap_with_spin_orbit_eV": 2.42, "least_direct_gap_with_spin_orbit_eV": 2.43, "dimensions_of_bonding": 3, "is_polar": false, "nearest_neighbours_Å": {"Ta–N": 1.93, "Fr–N": 3.7}, "neighbours": {"Fr": "12 N at 3.70 Å", "Ta": "4 N at 1.93 Å [TaN₄ tetrahedron]", "N": "2 Ta at 1.93 Å (180° apart) and 6 Fr at 3.70 Å"}, "shortest_distances_of_other_pairs_Å": {"Fr–Fr": 3.86, "Fr–Ta": 3.86, "Ta–Ta": 3.86}, "lowest_mixture_of_other_formulas": [{"formula": "Ta3N5", "space_group": "Cmcm", "share_of_atoms": 0.667, "formation_energy_eV_per_atom": -1.274, "structure_is_from": "the Materials Project"}, {"formula": "Fr", "share_of_atoms": 0.208}, {"formula": "FrN2", "space_group": "Cmcm", "share_of_atoms": 0.125, "formation_energy_eV_per_atom": -0.155, "structure_is_by_analogy": true}], "energy_above_that_mixture_meV_per_atom": -216}, "structure": {"origin_choice": 2, "cell": {"a": 8.913}, "sites": [["Fr", "8a", 0.125, 0.125, 0.125], ["Ta", "8b", 0.375, 0.375, 0.375], ["N", "16d", 0.5, 0.5, 0.5]], "relaxed_in": "r²SCAN", "before_relaxation": {"source": "a guess, made by putting other elements into another crystal's structure, with its cell estimated from like compounds, by learned potentials and a fit to DFT's volumes", "space_group": "Fd-3m", "origin_choice": 2, "cell": {"a": 9.017}, "sites": [["Fr", "8a", 0.125, 0.125, 0.125], ["Ta", "8b", 0.375, 0.375, 0.375], ["N", "16d", 0.5, 0.5, 0.5]]}}, "notes_on_the_results": {"notes": ["Through its 4 N, Ta shares corners with 4 Ta (Ta–N–Ta 180°). That count leaves out Fr.", "Another structure of this formula, one built by analogy with a form of CsTaN₂, in space group I-42d, is level with the crystal, and has nearly the same volume.", "The relaxed crystal is itself among the listed phases, one built by analogy with a form of CsNbN₂.", "No moments survive from a start with parallel spins.", "The band gap is indirect, from L to Γ. The least direct gap lies at Γ."]}, "run_times": {"relaxation_and_ground_state": ["The learned potential PET-MAD, first guess at the structure, which DFT may not use (8 atoms): 13 s on 4 vCPUs (AMD EPYC).", "r²SCAN single point, 3 runs (8 atoms): from 5 s (4×4×4 k-mesh) to 24 s (4×4×4 k-mesh, spin-polarised) on 4 vCPUs (Intel Xeon), summing to 36 s.", "r²SCAN relaxation (8 atoms, 4×4×4 k-mesh, 4 steps): 19 s on 4 vCPUs (Intel Xeon).", "r²SCAN single point with band energies, 2 runs (8 atoms, 4×4×4 k-mesh): 9 s (bands at 12 k-points) and 11 s (bands at 32 k-points) on 4 vCPUs (Intel Xeon).", "r²SCAN+SOC single point with band energies (8 atoms, 4×4×4 k-mesh, bands at 7 k-points): 39 s on 4 vCPUs (Intel Xeon).", "Together these used 8.5 vCPU-minutes."]}}